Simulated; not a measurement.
{"formula": "Sc2GeAs", "space_group": "R-3m", "property": "relaxed structure and formation energy", "method": {"name": "r²SCAN", "program": "dft", "known_error": "On compounds other than oxides and halides in our tests, it missed measured formation enthalpies by 0.06 eV per atom and volumes by 1.6% on average. Its competing phases and elements may have used any of our builds. Put on one zero, their energies agreed within 0.13 meV per atom in nine of ten, but about one magnetic run in fifty ended in another state."}, "notes": ["A learned potential took the relaxation's first steps, and DFT finished it. No distortion of lower symmetry was looked for, except any that an order of spins or orbitals brings, so the crystal may be unstable against one.", "The hull is built from a list of measured and predicted phases of these elements, in the same method. Most of those were relaxed by a learned potential and then loosely by DFT, which in a few left the potential's cell as it was.", "In our tests the cohesive energies of 22 transition metals missed by 0.4 eV per atom on average, and a compound carries its elements' errors in proportion.", "The states at the Fermi level are averaged over about 0.1 eV."], "structure": {"cell": {"a": 3.771, "c": 20.192}, "sites": [["Sc", "6c", 0, 0, 0.246], ["Ge", "3a", 0, 0, 0], ["As", "3b", 0, 0, 0.5]], "relaxed_in": "r²SCAN", "before_relaxation": {"source": "a calculated one from the Alexandria database", "space_group": "R-3m", "cell": {"a": 3.76, "c": 20.416}, "sites": [["Sc", "6c", 0, 0, 0.2457], ["Ge", "3a", 0, 0, 0], ["As", "3b", 0, 0, 0.5]]}}, "values": {"formation_energy_eV_per_atom": -1.117, "energy_above_hull_meV_per_atom": 127, "cohesive_energy_eV_per_atom": 4.82, "band_gap_eV": 0.0, "states_at_fermi_level_per_eV_per_atom": 0.43, "unenhanced_sommerfeld_coefficient_mJ_per_K2_per_mol_of_atoms": 1.0, "density_g_per_cm3": 4.76, "volume_Å3_per_atom": 20.72, "magnetic_order": "none", "dimensions_of_bonding": 3, "is_polar": false, "nearest_neighbours_Å": {"Sc–As": 2.7, "Sc–Ge": 2.8}, "neighbours": {"Sc": "3 As at 2.70 Å and 3 Ge at 2.80 Å", "Ge": "6 Sc at 2.80 Å [octahedron, angles 85 to 95°]", "As": "6 Sc at 2.70 Å [AsSc₆ octahedron]"}, "shortest_distances_of_other_pairs_Å": {"Sc–Sc": 3.77, "Ge–Ge": 3.77}, "lowest_mixture_of_other_formulas": [{"formula": "ScAs", "space_group": "Fm-3m", "share_of_atoms": 0.5, "formation_energy_eV_per_atom": -1.593, "structure_is_from": "the Materials Project"}, {"formula": "ScGe", "space_group": "Cmcm", "share_of_atoms": 0.5, "formation_energy_eV_per_atom": -0.895, "structure_is_from": "the Materials Project"}], "energy_above_that_mixture_meV_per_atom": 127}, "notes_on_the_results": {"notes": ["Through its 3 As, Sc shares edges with 3 Sc, and corners with 9 Sc (Sc–As–Sc 88 to 180°). That count leaves out Ge.", "The formation energy is relative to hcp Sc (ferromagnetic in r²SCAN, unlike the real metal; the moments lower that metal by about 40 meV per Sc atom), diamond Ge and black As (not its usual form).", "Another structure of this formula, one from Alexandria in space group Cmcm, lies 115 meV per atom below the crystal. That structure has a formation energy of −1.231 eV per atom and 19.9 Å³ per atom, and is listed with 8 atoms in its primitive cell. On its own mesh of k-points, that structure's gap is zero in r²SCAN.", "No lower state came from starting with parallel or opposed spins."]}, "run_times": {"relaxation_and_ground_state": ["The learned potential PET-MAD, first guess at the structure, which DFT may not use (4 atoms): 9 s on 4 vCPUs (AMD EPYC).", "r²SCAN single point, 8 runs: from 9 s (4 atoms, 108 k-points, spin-polarised) to 34 s (8 atoms, 200 k-points, spin-polarised, light settings) on 4 vCPUs (Intel Xeon), summing to 2.3 min.", "r²SCAN relaxation (4 atoms, 500 k-points, 5 steps): 19 s on 4 vCPUs (Intel Xeon).", "r²SCAN relaxation (4 atoms, 2,916 k-points, 5 steps): 18 s on 16 vCPUs (Intel Xeon).", "r²SCAN single point with band energies (4 atoms, 578 k-points, bands at 300 k-points): 22 s on 4 vCPUs (Intel Xeon).", "Together these used 17 vCPU-minutes."]}}